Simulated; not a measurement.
{"formula": "LiAgPo", "space_group": "F-43m", "property": "refractive index and optical absorption", "method": {"name": "r²SCAN+rVV10 by independent particles, moved to HSE06's gap, without excitons, local fields, phonons or spin–orbit coupling", "program": "dft"}, "notes": ["The remaining notes are on the crystal's structure and ground state.", "Nearly all the compounds of Po from which the hull is built are copies of like elements' compounds, so a missing competing phase is likelier than usual.", "Without spin–orbit coupling, the gap in r²SCAN+rVV10 of a compound of Pb, Bi or Po can be far wider than the real one, as it is in PbTe and Bi₂Te₃.", "With spin–orbit coupling a gap in r²SCAN+rVV10 is usually too narrow, so it needn't be nearer the real one than the gap without."], "caution": "Some of these results are doubtful; see the notes after them.", "structure": {"cell": {"a": 6.751}, "sites": [["Li", "4a", 0, 0, 0], ["Ag", "4b", 0.5, 0.5, 0.5], ["Po", "4c", 0.25, 0.25, 0.25]], "relaxed_in": "r²SCAN+rVV10", "starting_structure": "a guess, made by putting other elements into another crystal's structure, with its cell estimated from like compounds, by learned potentials and a fit to DFT's volumes"}, "values": {"refractive_index_at_589_nm": null, "onset_of_direct_absorption_at_1_per_μm_eV": null}, "ground_state": {"method": "r²SCAN+rVV10", "program": "dft", "energy_above_hull_meV_per_atom": 69, "magnetic_order": "none"}, "notes_on_the_results": {"notes": ["The unshifted direct gap is under 0.15 eV. The dipoles grow as one over that gap, and a shift doesn't shrink them, so the absorption near the edge can be far too high. So none of the figures in these notes is given as a value.", "Optical spectrum by independent particles, in the DFT code with r²SCAN+rVV10, without excitons, local fields, phonons or spin–orbit coupling. Every transition is moved up by 0.33 eV, which makes the least direct gap 0.46 eV, as in HSE06. That is also its band gap.", "The transition across r²SCAN+rVV10's least direct gap, at Γ, is allowed: its Kane energy 2|p|²/m is 9.05 eV, as a mean over polarisations. That is summed over the 3 transitions within about 0.03 eV of the lowest.", "Averaged over polarisations, absorption reaches 1 per μm (10⁴ cm⁻¹) at 0.50 eV, which is 0.04 eV above the band gap of 0.46 eV, and 10 per μm at 1.86 eV. At 589 nm (2.10 eV) it is 13 per μm.", "Up to 7 eV, the mean ε₂, smoothed by 0.1 eV, has peaks of 8.1 at 2.9 eV, 16 at 4.6 eV and 13 at 5.5 eV.", "With the ions held, the mean permittivity is 10.57 in the static limit, for a long-wave index of 3.25. At 589 nm the refractive index is 3.28. That photon's energy lies above the direct gap, so the index there is the real part of a complex one, and can change fast with the wavelength. The index rises by 0.1244 from 656 to 486 nm, for an Abbe number of 18.3, which doesn't count, since the crystal absorbs at or near those wavelengths.", "Sunlight (AM1.5G) offers 66.8 mA/cm² above the band gap of 0.46 eV, of which a film 500 nm thick on a mirror, with no reflection at its front, absorbs 64.9. With only the radiative loss of a perfect absorber with that gap, the film's efficiency would be 12.5%.", "The shift exceeds the gap that it corrects, so the strength of the absorption near the edge is uncertain. With Po, spin–orbit coupling could lower the edge by anything from almost nothing to about 1.2 eV, and no value from this spectrum is corrected for that."], "on_the_method": {"known_error": "Our tests don't cover a spectrum that fails its checks."}}, "run_times": {"this_property": ["HSE06 single point (3 atoms, 6×6×6 k-mesh): 14 s on 16 vCPUs (Intel Xeon).", "HSE06 single point with band energies (3 atoms, 6×6×6 k-mesh, bands at 2 k-points): 17 s on 16 vCPUs (Intel Xeon).", "r²SCAN+rVV10 single point with independent-particle optics, 2 runs (3 atoms, 432 k-points): 11 s (1 k-point for the optics, 5 empty bands) and 30 s (15 empty bands, k·p interpolation between the k-points) on 4 vCPUs (Intel Xeon).", "Together these used 11 vCPU-minutes."]}}